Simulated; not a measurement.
{"formula": "TeSe", "space_group": "Fddd", "property": "orbital make-up of the electronic states", "method": {"name": "r²SCAN+rVV10, with Löwdin's projections of the states", "program": "our DFT code", "known_error": "In our tests on 61 crystals, our DFT code and VASP agreed within 0.05 eV on a centre and 1 point on a share nine times in ten, but another choice of orbitals often changes a share by 10 to 60% of itself, and typically moves a centre by 0.1 eV, or by 0.3 for an early metal's d and 0.7 for a metal's p."}, "notes": ["Our DFT code projects the states on free atoms' orbitals, made orthogonal by Löwdin's method, and our own script averages over energy, so counts and shares are approximate.", "A shell's centre is the mean energy of the middle 80% of its filled states, over all its element's atoms, and its marks are the means around their 10% and 90% points. Its count includes its share of the bonds, so a formally empty shell has one too.", "Energies are from the valence-band top, and states are counted down to −17 eV. A shell may have gaps between its marks, so its centre is a mean and needn't be a level. Weight in a distant band can pull a mark far out, and the centre too.", "The shares of the highest filled and the lowest empty state are means over any states that are degenerate with them. Those within 0.3 eV can differ, since a flatter band nearby can outweigh that state.", "The rest of the states lies in shells that aren't named, such as most elements' outer s, or in no orbital, as between the atoms.", "These states are calculated without spin–orbit coupling, which would split Se 4p and Te 5p.", "The remaining notes are on the crystal's structure and ground state.", "Without spin–orbit coupling, a narrow gap in r²SCAN+rVV10 of a compound of Sb, Te, Hg or Tl can be too wide as well as too narrow."], "caution": "The crystal's structure or ground state is in some doubt; see the notes after the results.", "values": {"filled_shells": {"Te 5s": {"electrons_per_atom": 1.9, "centre_eV": -11.23, "lower_mark_eV": -14.8, "upper_mark_eV": -6.7}, "Te 5p": {"electrons_per_atom": 3.9, "centre_eV": -2.87, "lower_mark_eV": -7.2, "upper_mark_eV": -0.5}, "Se 4p": {"electrons_per_atom": 4.3, "centre_eV": -3.18, "lower_mark_eV": -6.8, "upper_mark_eV": -1.1}}, "shares_within_0.3_eV_of_the_valence_band_top_percent": {"Te 5p": 64, "Se 4p": 34, "the rest": 2}, "shares_within_0.3_eV_of_the_conduction_band_bottom_percent": {"Te 5p": 47, "Se 4p": 39, "Te 5s": 5, "the rest": 8}, "shares_of_the_highest_filled_state_percent": {"Te 5p": 62, "Se 4p": 37}, "shares_of_the_lowest_empty_state_percent": {"Te 5p": 45, "Se 4p": 41, "Te 5s": 6, "the rest": 8}}, "structure": {"origin_choice": 2, "cell": {"a": 4.807, "b": 13.389, "c": 20.463}, "sites": [["Te", "16f", 0.125, 0.2556, 0.125], ["Se", "16g", 0.125, 0.125, 0.2989]], "relaxed_in": "r²SCAN+rVV10", "starting_structure": "a calculated one from the Alexandria database"}, "ground_state": {"method": "r²SCAN+rVV10", "program": "our DFT code", "energy_above_hull_meV_per_atom": 185, "magnetic_order": "none"}, "notes_on_the_results": {"notes": ["The remaining notes are on the crystal's structure and ground state.", "The crystal's relaxation moved far from the starting structure.", "Another structure of this formula, one from the Materials Project in space group P1, lies 184 meV per atom below the crystal."]}, "run_times": {"this_property": ["Our DFT code, r²SCAN+rVV10 single point with density of states (8 atoms, 7×7×7 k-mesh, 13×13×13 k-mesh for the density of states): 52 s on 16 vCPUs (AMD EPYC)."]}}